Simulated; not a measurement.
{"reaction": "SiH2(PMe3) → SiH2 + PMe3", "what": "Loss of PMe3 from dihydrido(trimethylphosphine)silicon as a neutral molecule, in the gas", "ligands": {"PMe3": "trimethylphosphine"}, "about": "Each species is calculated as one uncharged molecule in vacuum, in its lowest form found, whatever its form in a real solid, liquid or vapour. Molecules are chosen to fill series, and some have never been made.", "series": ["Loss of PMe3 from MH2(PMe3) as a neutral molecule, in the gas", "Loss of L from SiH2L as a neutral molecule, in the gas"], "method": {"program": "The DFT code, in Gaussian basis sets, with all electrons and scalar relativity (X2C).", "structures": "Shapes, conformers and spins were searched with the learned potential OrbMol-v2. The lowest few of each spin were then relaxed in PBE0-D3(BJ), which also gave the harmonic vibrations. That used x2c-TZVPPall on C and H, and the energies' basis on other atoms.", "energies": "Single points on those structures, each with a search for lower electronic states, in x2c-TZVPPall (quadruple zeta from K on) with added diffuse functions, and with no counterpoise correction. Open shells are unrestricted, and so is a singlet where that lowers it. Each species has the spin that is lowest in ωB97M-V, which is the main method. ωB97M(2) is a double hybrid.", "CCSD(T)": "On restricted Hartree–Fock orbitals, in x2c-TZVPPall, plus MP2's change on going to x2c-QZVPPall with added diffuse functions. Hf to Hg instead have cc-pwCVTZ-PP and cc-pwCVQZ-PP, with core potentials. The valence is correlated, with any shells just under it, and the rest is frozen. It isn't extrapolated to a complete basis.", "thermal_terms": "An ideal gas at 1 bar, of rigid rotors with PBE0-D3(BJ)'s unscaled harmonic vibrations. The entropy of modes under about 100 cm⁻¹ is damped by Grimme's formula. Only one conformer counts, so entropies and free energies of floppy molecules are rough. All the methods share these terms, and the spin–orbit shift.", "charges_and_bond_orders": "Intrinsic charges and spin populations come from the DFT code's own form of intrinsic atomic orbitals, and bond orders are Wiberg–Mayer indices in similar orbitals.", "spin_orbit_coupling": "Only degenerate radicals' first-order lowering is counted, from their PBE0 orbitals, or for a free atom from the DFT code's built-in PBE atom."}, "check_against_measurements": "This reaction counts as unchecked, as the check had too few cases like it. On 25 measured binding enthalpies of neutral ligands (mostly CO on transition metals, and amines and ethers on group 13), ωB97M-V is off by a mean of 13 kJ/mol (12%), and misses the marks that were set beforehand.", "check_of_the_search": "Of 139 random reactions that were searched again, with 2.5 times the effort and other random starts, 0 of 263 species and 2 of 32 saddles came out over 4 kJ/mol lower. The largest fall in a barrier was 41 kJ/mol (13%). The reaction enthalpies moved by a mean of 0.1 kJ/mol (0.04%). That leaves out 1 whose repeat hadn't ended.", "products_less_reactants": {"enthalpy_at_298_K_kJ_per_mol": {"ωB97M-V": 157.9, "PBE0-D3(BJ)": 188.4, "r²SCAN-D4": 189.8, "ωB97M(2)": 160.2, "CCSD(T)": 155.7}, "agreement": "The 5 values agree on its sign. They span 34 kJ/mol, or 22% of ωB97M-V's.", "its_parts_kJ_per_mol": {"ωB97M-V electronic energy": 168.1, "spin–orbit shift": 0.0, "PBE0-D3(BJ) zero-point energy": -13.2, "heating to 298 K": 3.0}, "PBE0-D3(BJ)_entropy_at_298_K_J_per_mol_K": 141, "ωB97M-V_Gibbs_energy_at_1_bar_kJ_per_mol": {"298 K": 116, "500 K": 87, "700 K": 59}, "D3(BJ)_dispersion's_part_of_PBE0's_value_kJ_per_mol": 13.6}, "the_broken_bond_in_PBE0-D3(BJ)": {"ligand": "PMe3", "distances_Å": {"Si–P": 2.269}, "bond_order": 0.91, "relaxed_force_constant_N_per_m": 151, "ligand's_intrinsic_charge_e": 0.49, "ligand's_Bader_charge_e": 0.02, "electronic_energy_to_part_the_unrelaxed_fragments_kJ_per_mol": 207, "their_relaxation_afterwards_kJ_per_mol": {"the rest": -1, "the ligand": -9}}, "ceilings_on_the_rate": {"method": "A rough ceiling, as no path was searched: the equilibrium constant, times the rate at which the two products would rejoin if every collision of hard spheres 5 Å across did so, and at most kT/h. A barrier to rejoining, a change of spin or the need to line up makes the real rate lower, perhaps by powers of ten. It's the forward rate alone, in the high-pressure limit, so a small molecule at a reactor's pressure can be far slower, and a surface far faster. The rates aren't checked against measurements, and an error of 10 kJ/mol changes one 8-fold at 300 °C. The methods share their entropies, whose error can be tenfold too, and isn't in the spread.", "200 °C": {"log10_of_the_rate_per_s": {"ωB97M-V": -0.1, "PBE0-D3(BJ)": -3.5, "r²SCAN-D4": -3.6, "ωB97M(2)": -0.4, "CCSD(T)": 0.1}, "spread_across_methods_in_powers_of_ten": 3.8, "in_ωB97M-V": {"set_by": "the products' parting", "ΔH_kJ_per_mol": 156, "log10_of_the_prefactor_of_exp(−ΔH/RT)_per_s": 17.2}}, "300 °C": {"log10_of_the_rate_per_s": {"ωB97M-V": 2.9, "PBE0-D3(BJ)": 0.1, "r²SCAN-D4": 0.0, "ωB97M(2)": 2.7, "CCSD(T)": 3.1}, "spread_across_methods_in_powers_of_ten": 3.1, "in_ωB97M-V": {"set_by": "the products' parting", "ΔH_kJ_per_mol": 155, "log10_of_the_prefactor_of_exp(−ΔH/RT)_per_s": 17.0}}, "400 °C": {"log10_of_the_rate_per_s": {"ωB97M-V": 5.0, "PBE0-D3(BJ)": 2.6, "r²SCAN-D4": 2.5, "ωB97M(2)": 4.8, "CCSD(T)": 5.1}, "spread_across_methods_in_powers_of_ten": 2.6, "in_ωB97M-V": {"set_by": "the products' parting", "ΔH_kJ_per_mol": 154, "log10_of_the_prefactor_of_exp(−ΔH/RT)_per_s": 16.9}}}, "species": [{"species": "SiH2(PMe3)", "name": "dihydrido(trimethylphosphine)silicon", "formula": "C3H11PSi", "spin": "singlet", "starts_relaxed": {"by the learned potential": 40, "by DFT, until clearly higher": 1}, "in_PBE0-D3(BJ)": {"bonds_to_the_centre": [{"ligand": "H", "count": 2, "distances_Å": {"Si–H": 1.529}, "bond_order": 0.94, "relaxed_force_constant_N_per_m": 224, "ligand's_intrinsic_charge_e": -0.13}, {"ligand": "PMe3", "count": 1, "distances_Å": {"Si–P": 2.269}, "bond_order": 0.91, "relaxed_force_constant_N_per_m": 151, "ligand's_intrinsic_charge_e": 0.49}], "angles_degrees": {"H–Si–H": [94], "H–Si–P": [86]}, "centre's_charge_e": {"intrinsic": -0.23, "Bader": 1.31}, "dipole_moment_D": 5.33, "highest_filled_level_eV": -5.42, "orbital_gap_eV": 4.93, "zero_point_energy_kJ_per_mol": 339.1, "entropy_at_298_K_J_per_mol_K": 381, "strongest_harmonic_infrared_bands_[cm⁻¹,km/mol]": [[624, 70], [931, 48], [962, 78], [977, 91], [1998, 372]], "atoms_Å": "Si 0.000 0.000 0.000; H -0.912 1.159 -0.407; H 0.280 -0.439 -1.438; C 3.328 0.631 -0.236; P 1.715 1.460 -0.273; C 1.782 2.479 -1.777; C 1.795 2.670 1.077; H 4.146 1.347 -0.324; H 3.380 -0.081 -1.060; H 3.423 0.080 0.700; H 2.654 3.137 -1.781; H 1.814 1.820 -2.644; H 0.871 3.074 -1.837; H 1.875 2.139 2.025; H 2.646 3.342 0.960; H 0.873 3.251 1.086"}}, {"species": "SiH2", "name": "silylene", "formula": "H2Si", "spin": "singlet", "spins_tried": ["singlet", "triplet"], "starts_relaxed": {"by the learned potential": 14, "by DFT, until clearly higher": 6}, "in_PBE0-D3(BJ)": {"bonds_to_the_centre": [{"ligand": "H", "count": 2, "distances_Å": {"Si–H": 1.525}, "bond_order": 0.98, "relaxed_force_constant_N_per_m": 239, "ligand's_intrinsic_charge_e": -0.12}], "angles_degrees": {"H–Si–H": [91]}, "centre's_charge_e": {"intrinsic": 0.23, "Bader": 1.36}, "dipole_moment_D": 0.16, "highest_filled_level_eV": -6.89, "orbital_gap_eV": 3.77, "zero_point_energy_kJ_per_mol": 30.5, "entropy_at_298_K_J_per_mol_K": 208, "strongest_harmonic_infrared_bands_[cm⁻¹,km/mol]": [[1009, 74], [2042, 479]], "atoms_Å": "Si 0.000 0.000 0.000; H -1.239 -0.856 0.246; H 0.580 -1.053 -0.939"}}, {"species": "PMe3", "name": "trimethylphosphine", "formula": "C3H9P", "smiles": "CP(C)C", "spin": "singlet"}], "run_times": ["search over shapes, conformers and spins, with the learned potential OrbMol-v2, 3 runs (3 to 16 atoms): 11 to 46 s each on 4 vCPUs (AMD EPYC).", "PBE0-D3(BJ) relaxations and vibrations, in the DFT code (16 atoms): 56 s on 8 vCPUs (AMD EPYC).", "single points in four functionals, with PBE0's charges and bond orders, in the DFT code (16 atoms): 56 s on 8 vCPUs (AMD EPYC).", "PBE0-D3(BJ) relaxations and vibrations, in the DFT code, 2 runs (3 to 13 atoms): 23 s each on 4 vCPUs (AMD EPYC, Intel Xeon).", "single points in four functionals, with PBE0's charges and bond orders, in the DFT code, 2 runs (3 to 13 atoms): 11 to 56 s each on 4 vCPUs (AMD EPYC).", "CCSD(T) in a triple-zeta basis, and MP2 in a quadruple-zeta one, in the DFT code, 2 runs (13 to 16 atoms): 18 to 57 s each on 16 vCPUs (AMD EPYC).", "CCSD(T) in a triple-zeta basis, and MP2 in a quadruple-zeta one, in the DFT code (3 atoms): 5 s on 4 vCPUs (AMD EPYC).", "PBE0-D3(BJ) single points of the two unrelaxed fragments, in the DFT code (3 atoms): 11 s on 4 vCPUs (AMD EPYC)."]}